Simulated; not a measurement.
{"film": "amorphous In–Ga–Zn oxide (In:Ga:Zn = 1:1:4)", "defect": "one added H", "method": "Plane-wave PAW DFT in VASP 6.6.1, with the potentials In_d, Ga_d_GW, Zn, O and H, at 450 eV, in a periodic amorphous cell of about 72 metal atoms, made self-consistent at the one k-point (¼, ¼, ¼). Each run begins with a rough one in PBEsol, which in a charged cell gives a BRMIX warning, as it starts from neutral atoms. Every run is a single point at a structure that r²SCAN relaxed in our DFT code, in a cell that a learned potential had quenched. A defect's structure is a minimum from a search about one site. It needn't be the lowest there, nor its charge the stable one. The cell has one defect for about 100 O, and a uniform background cancels any charge. Its O are matched to the perfect film's by the least movement, which also names any vacant site, and a distance from the defect is from the nearest of that site and its H. The O K edge is the absorption of X-rays by one O's 1s electron, in the dipole approximation, as the mean of three polarisations. The cell is made self-consistent, without spin, with a whole 1s electron or half of one taken from that O and from the cell, in the meta-GGA r²SCAN or LAK. With that density held, the empty levels are found at four special k-points. A line's energy is its level, plus the cost in total energy of the whole hole in the same functional, plus one constant for each method, which puts crystalline ZnO's highest peak at 537.6 eV, the median of seven published spectra, which span 1.1 eV. Lines are Gaussians, 1 eV wide at half height, and there are no vibrations or excitations of a second electron. Everything is for 528 to 548 eV. The edge is where the cross-section first reaches 0.25 Mb, the mean energy is weighted by it, and a peak is a maximum that stands out by 3% of the highest. An initial-state shift is the depth of r²SCAN's 1s level with no hole, less the mean in the perfect cell. For that, the levels of the half of the atoms that lie furthest from the defect are aligned with the perfect cell's. The O is the hydroxyl's, or at a vacancy the one within 4 Å whose level the vacancy changes most, up or down. It's compared with the O at the same site of the perfect film. A film's spectrum would be the mean over all its O. The initial-state shifts aren't corrected for the charged defect's periodic images or background. In, Ga and Zn count as bonded to O within 2.65, 2.35 and 2.5 Å, and to H within 2.45, 2.2 and 2.25, and H to O within 1.3.", "film's_making": "The film is modelled by 6 cubic, periodic and stoichiometric cells of 156 atoms, with no surface and no hydrogen of their own. A learned potential cooled each from a melt, at 10 K/ps from 1,900 to 700 K, at no pressure. 2 more of this film's cells were dropped for beginning to crystallise. r²SCAN relaxed the cells to zero pressure, though a cube keeps a shear stress of about 1 GPa, and aged them: it put a vacancy (neutral, and +2) or a proton at each O, or a hydride beside each metal atom, relaxed, undid that and relaxed again, and kept any form that was over 0.04 eV lower with no O–O or metal–metal bond. A wider search can still find lower ones. A sputtered or ALD film isn't made so, and its structure may differ.", "known_errors": "At three sites in r²SCAN with a whole hole, a 3×3×3 mesh in place of the four k-points changed the cross-section by 1% on average, and moved the edge and peaks by at most 0.1 eV, though a faint peak can come or go. No larger cell was tried, and no second code has repeated a spectrum.", "lab_check": "Six measured peaks of crystalline β-Ga₂O₃, In₂O₃ and Mg(OH)₂ were compared with our nearest ones. On the scale that we had fixed beforehand, from the highest peaks of ZnO and MgO, r²SCAN's with a whole hole were 1.0 eV off on average, or 30% of the peaks' spacing, which misses our bar of 15%. That matched different peaks of MgO, so after seeing the spectra we set the scale here on ZnO alone. On it the miss is 0.5 eV (15%) with a whole hole in either functional, which is no fresh test. Half a hole does as well on the oxides, but gives no separate first peak in the hydroxide. The heights weren't checked, and we found no measured spectrum of a film like these or of a defect.", "series": "O K edges: added H atoms in amorphous In–Ga–Zn oxide (In:Ga:Zn = 1:1:4)", "cell": {"name": "cell 1, site 80", "atoms_with_no_defect": "In12 Ga12 Zn48 O84", "side_Å": 12.49, "film's_density_g/cm³": 5.7}, "charge": "+1", "hydrogen_is": "a hydroxyl", "atoms_within_4_Å_of_the_defect_or_described_below,_by_their_numbers_in_this_cell,_xyz_in_Å": "H 156: 0.00 0.00 0.00; O 79: -0.59 0.14 0.75; Ga 22: -2.46 -0.07 0.26; Zn 59: 0.11 1.70 1.84; Zn 35: -0.50 -0.44 -2.49; Zn 42: -0.39 -2.29 1.36; O 96: 2.27 0.47 -1.48; O 151: 1.61 -1.96 1.09; O 116: 1.89 0.81 1.90; In 1: 2.80 -0.40 0.21; O 82: -2.32 -0.53 -1.59; O 111: 0.78 -1.75 -2.16; O 137: -0.18 1.48 -2.55; O 98: -2.27 -1.99 0.54; Zn 44: 1.57 2.16 -1.83; Zn 48: -1.81 2.16 -1.69; O 80: -2.85 1.71 -0.12; In 6: 1.82 -1.03 3.06; O 136: 1.56 3.38 -0.38; O 145: -0.19 -1.63 3.36; O 110: -0.80 3.38 1.46; Zn 71: 2.43 -0.84 -2.86; O 90: -0.83 1.33 3.55; O 101: -3.35 0.22 2.05; Zn 43: -2.71 -2.55 -1.40", "O": "atom 79", "is": "a hydroxyl's O", "neighbours_(and_how_many_O_each_metal_has)": "Ga at 1.94 Å (5 O), Zn at 2.03 Å (4 O); H at 0.968 Å", "from_the_defect_Å": 0.97, "in_the_perfect_film": "Ga at 1.87 Å (5 O), Zn at 2.00 Å (4 O), Zn at 2.04 Å (5 O), In at 2.32 Å (6 O)", "moved_from_there_Å": 0.68, "initial-state_shift_in_r²SCAN_eV": 0.93, "of_which_the_change_from_the_perfect_film_eV": 1.22, "absorption_in_the_perfect_film": {"cross-section_in_Mb_at_every_0.5_eV_from_528_eV": {"r²SCAN, whole hole": "0.00 0.00 0.00 0.00 0.00 0.01 0.04 0.11 0.23 0.41 0.57 0.70 0.80 0.79 0.72 0.74 0.85 0.98 0.97 0.87 0.77 0.68 0.69 0.73 0.77 0.71 0.61 0.50 0.45 0.47 0.49 0.48 0.47 0.41 0.38 0.37 0.33 0.30 0.31 0.32 0.30", "r²SCAN, half a hole": "0.00 0.00 0.00 0.00 0.02 0.04 0.09 0.17 0.29 0.41 0.52 0.67 0.78 0.75 0.70 0.74 0.86 1.02 1.09 1.00 0.87 0.82 0.86 0.95 0.97 0.91 0.77 0.66 0.63 0.61 0.62 0.64 0.58 0.51 0.50 0.45 0.39 0.38 0.39 0.35 0.33", "LAK, whole hole": "0.00 0.00 0.00 0.00 0.00 0.01 0.05 0.13 0.27 0.45 0.61 0.71 0.74 0.70 0.68 0.74 0.84 0.94 0.91 0.83 0.74 0.66 0.67 0.71 0.75 0.69 0.59 0.48 0.44 0.46 0.47 0.47 0.47 0.41 0.37 0.35 0.32 0.29 0.31 0.31 0.28"}, "peaks_in_eV_(and_Mb)": {"r²SCAN, whole hole": "534.2 (0.82), 536.7 (1.00), 539.9 (0.77), 542.9 (0.49)", "r²SCAN, half a hole": "534.1 (0.78), 536.9 (1.09), 539.8 (0.98)", "LAK, whole hole": "533.9 (0.74), 536.6 (0.95), 539.9 (0.75), 543.7 (0.47)"}, "edge_eV": {"r²SCAN, whole hole": 532.05, "r²SCAN, half a hole": 531.84, "LAK, whole hole": 531.96}, "mean_energy_eV": {"r²SCAN, whole hole": 538.84, "r²SCAN, half a hole": 539.15, "LAK, whole hole": 538.82}}, "absorption_with_the_defect": {"cross-section_in_Mb_at_every_0.5_eV_from_528_eV": {"r²SCAN, whole hole": "0.00 0.00 0.00 0.00 0.00 0.00 0.00 0.00 0.01 0.04 0.13 0.33 0.66 0.89 0.91 0.89 0.93 1.01 0.98 0.90 1.05 1.19 0.96 0.65 0.52 0.51 0.57 0.64 0.70 0.64 0.56 0.55 0.59 0.57 0.49 0.45 0.45 0.43 0.39 0.36 0.32", "r²SCAN, half a hole": "0.00 0.00 0.00 0.00 0.00 0.00 0.00 0.00 0.01 0.03 0.08 0.17 0.29 0.45 0.65 0.82 0.90 0.97 0.92 0.84 1.04 1.36 1.27 0.92 0.74 0.72 0.78 0.88 0.86 0.73 0.64 0.68 0.73 0.67 0.63 0.62 0.60 0.55 0.50 0.44 0.42", "LAK, whole hole": "0.00 0.00 0.00 0.00 0.00 0.00 0.00 0.00 0.01 0.06 0.17 0.40 0.73 0.91 0.88 0.83 0.87 0.95 0.96 0.89 0.98 1.13 0.98 0.68 0.52 0.48 0.53 0.60 0.67 0.65 0.56 0.53 0.56 0.56 0.49 0.44 0.44 0.43 0.39 0.36 0.32"}, "peaks_in_eV_(and_Mb)": {"r²SCAN, whole hole": "536.6 (1.02), 538.4 (1.20), 542.0 (0.70), 544.1 (0.60)", "r²SCAN, half a hole": "536.6 (0.98), 538.6 (1.39), 541.7 (0.89), 543.9 (0.73)", "LAK, whole hole": "534.6 (0.91), 536.7 (0.97), 538.5 (1.14), 542.1 (0.68), 544.3 (0.57)"}, "edge_eV": {"r²SCAN, whole hole": 533.34, "r²SCAN, half a hole": 533.84, "LAK, whole hole": 533.21}, "mean_energy_eV": {"r²SCAN, whole hole": 539.6, "r²SCAN, half a hole": 540.35, "LAK, whole hole": 539.57}}, "change_from_the_perfect_film_eV": {"edge": {"r²SCAN, whole hole": 1.29, "r²SCAN, half a hole": 2.01, "LAK, whole hole": 1.25}, "mean energy": {"r²SCAN, whole hole": 0.76, "r²SCAN, half a hole": 1.2, "LAK, whole hole": 0.75}}, "run_times": ["r²SCAN ground state, with core levels and field gradients, in VASP, 2 runs (156 to 157 atoms): 353 to 739 s each on 16 vCPUs (AMD EPYC).", "r²SCAN single point with a core hole, and its absorption at that density, in VASP, 2 runs (156 to 157 atoms): 1,654 to 2,199 s each on 16 vCPUs (AMD EPYC).", "r²SCAN single point with half a core hole, and its absorption at that density, in VASP, 2 runs (156 to 157 atoms): 1,233 to 2,409 s each on 16 vCPUs (AMD EPYC, Intel Xeon).", "LAK single point with a core hole, and its absorption at that density, in VASP, 2 runs (156 to 157 atoms): 2,506 to 2,814 s each on 16 vCPUs (AMD EPYC).", "LAK ground state, with core levels and field gradients, in VASP, 2 runs (156 to 157 atoms): 659 to 693 s each on 16 vCPUs (AMD EPYC, Intel Xeon)."]}